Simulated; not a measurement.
{"material": "amorphous Hf₅₅Lu₄₀Si₅ oxynitride with 50% N", "nominal_atomic_percent": {"Hf": 22.54, "Lu": 16.39, "N": 29.51, "O": 29.51, "Si": 2.05}, "how_its_cells_were_made": "The learned potential PET-MAD-S 1.6 cooled 6 melts of about 100 atoms (starting temperature 4500 K) at 98 to 300 K/ps, with its pressure corrected to DFT's, to 45% of their starting temperature, and then to 300 K in a few ps. VASP, in r²SCAN+rVV10 without spin, then relaxed each glass's atoms and volume at 0 K. Springs kept the hot anions from pairing. So fast a quench leaves more disorder than a real glass has, and the composition may really crystallise or unmix.", "cell": "Number 3 of 6. One cell's values scatter about the glass's.", "atoms_in_the_cell": {"Hf": 23, "Lu": 16, "N": 30, "O": 29, "Si": 2}, "structure": {"method": "A learned potential's quench, last relaxed in r²SCAN+rVV10 by our DFT code.", "cubic_cell_side_angstrom": 11.193, "positions_angstrom": {"Hf": [[2.29, 8.95, 5.55], [1.19, 10.41, 10.85], [1.25, 5.46, 0.1], [3.77, 3.02, 3.75], [0.06, 9.24, 3.19], [8.15, 9.71, 4.74], [7.52, 2.74, 2.79], [9.78, 8.05, 0.7], [4.96, 0.01, 9.72], [9.74, 1.17, 4.72], [9.65, 0.18, 1.38], [6.83, 10.33, 1.64], [3.96, 8.66, 11.04], [0.8, 7.76, 9.24], [10.99, 2.28, 10.45], [0.37, 6.17, 3.28], [2.92, 1.9, 7.31], [6.64, 5.69, 0.38], [5.64, 0.52, 4.59], [0.64, 2.51, 2.37], [8.31, 7.06, 6.75], [0.06, 6.94, 6.29], [0.86, 3.4, 5.39]], "Lu": [[7.26, 2.44, 10.68], [9.32, 5.73, 9.6], [1.15, 4.31, 8.31], [6.36, 4.1, 7.69], [7.41, 0.45, 7.27], [3.87, 6.11, 1.89], [7.28, 8.93, 10.07], [5.37, 8.59, 7.13], [7.99, 6.6, 3.32], [3.13, 2.36, 11.15], [3.38, 10.87, 2.25], [0.29, 0.05, 7.69], [3.39, 5.62, 5.8], [5.31, 8.32, 3.71], [9.55, 2.77, 7.53], [4.04, 5.23, 9.55]], "N": [[0.96, 7.68, 4.51], [5.65, 2.47, 3.63], [10.0, 7.34, 2.58], [5.31, 10.48, 3.09], [0.94, 3.46, 0.44], [9.57, 0.6, 6.79], [0.8, 1.51, 4.29], [0.77, 4.19, 3.45], [8.54, 9.77, 0.52], [3.21, 11.04, 11.15], [0.84, 2.34, 7.26], [2.01, 8.55, 10.62], [11.16, 9.63, 1.23], [6.37, 10.12, 5.89], [10.38, 3.84, 9.26], [5.72, 9.82, 0.11], [7.38, 3.91, 1.12], [1.21, 5.29, 6.35], [2.02, 5.94, 9.45], [7.7, 0.88, 4.62], [2.1, 11.03, 6.38], [10.08, 6.89, 7.96], [9.92, 3.21, 5.44], [9.75, 10.55, 3.55], [1.88, 10.15, 3.78], [8.08, 6.95, 11.08], [3.16, 3.21, 5.77], [3.99, 7.92, 5.5], [8.13, 4.89, 6.79], [10.88, 6.7, 10.73]], "O": [[4.85, 6.77, 10.94], [2.78, 2.04, 2.13], [9.24, 1.46, 10.87], [3.84, 5.07, 3.74], [7.1, 7.76, 8.12], [5.22, 1.81, 10.64], [7.99, 4.46, 3.96], [4.7, 5.45, 7.47], [6.91, 10.81, 9.09], [3.9, 8.36, 1.94], [3.06, 3.21, 8.96], [7.5, 2.37, 8.27], [6.43, 4.61, 9.74], [0.33, 0.92, 0.93], [4.54, 9.19, 9.0], [9.72, 2.07, 2.66], [1.05, 0.97, 9.58], [3.52, 0.92, 4.36], [7.49, 1.03, 1.53], [1.35, 8.22, 7.22], [7.04, 7.36, 5.13], [3.52, 4.54, 0.42], [4.64, 0.92, 7.89], [9.76, 5.97, 4.99], [6.07, 6.47, 2.28], [0.03, 9.72, 9.26], [7.41, 8.83, 3.08], [9.4, 8.54, 5.79], [1.71, 6.4, 1.82]], "Si": [[8.93, 4.54, 5.3], [1.97, 0.38, 4.75]]}}, "density": {"method": "The volume that VASP's r²SCAN+rVV10 gave after the learned potential's quench.", "known_error": "It was 4% from the measured density (root mean square) in 45 oxide glasses and dense films.", "g_per_cm3": 9.29}, "thermal_conductivity": {"method": "Calculated by the harmonic theory of Allen and Feldman, in r²SCAN+rVV10 without spin, by our plane-wave PAW DFT code. That relaxed the cell's atoms again at its volume, to 0.003 eV/Å, and found its force constants by perturbation theory, at 500 eV and Γ. They were interpolated to 4×4×4 wavevectors, with the long-ranged forces of the Born charges. A mode's diffusivity sums its couplings to the others by the heat flux, and we gave that sum's delta function a Gaussian's standard deviation of 1.1 meV, which is four spacings of the lower half of the modes. The modes have Bose–Einstein statistics, and the structure is frozen at every temperature. Anharmonicity, the long free paths of sound waves, any electrons' heat and a film's interfaces are left out.", "known_error": "It usually reads low, and it failed its check on films. For about 55 bulk oxide glasses at room temperature, it gave a median 0.8 of the measured value, and 0.65 to 1.1 for eight in ten. About a quarter of those were measured as diffusivities, which we multiplied by our own heat capacities. For 19 oxide and nitride films the median was 0.8 too, but that range was 0.5 to 1.6, and it predicted the changes between one laboratory's films no better than assuming none. In–Zn and In–Ga–Zn oxides read 0.45 to 0.75, and no oxide of Hf or Zr could be checked. Other temperatures are nearly unchecked, and the cold values can be much lower still, as Si₃N₄'s was at 100 K.", "at_300_k_w_per_m_k": 0.713, "along_x_y_and_z_at_300_k_w_per_m_k": [0.686, 0.682, 0.77], "by_temperature_w_per_m_k": {"100 K": 0.387, "150 K": 0.505, "200 K": 0.596, "250 K": 0.663, "300 K": 0.713, "400 K": 0.775, "500 K": 0.81, "600 K": 0.831}}, "dielectric_response": {"method": "Perturbation theory in r²SCAN+rVV10 by our DFT code, on a shifted 2×2×2 mesh, with the ions' part from the harmonic modes at Γ. One soft mode can dominate that part in a cell.", "known_error": "These weren't themselves checked against measurements. In 356 oxide cells both constants were a median 2% above those of a method in VASP, whose static constant erred by about 25% against measured oxides. That one was 1.6 to 1.8 times too high for five of nine films with much La or Zr, and only 0.4 to 0.6 of the four highest measured constants, those of Nb₂O₅, SrTa₂O₆, LaLuO₃ and a bismuth borate.", "electronic_dielectric_constant": 5.39, "static_dielectric_constant": 21.0, "mean_born_charges_e": {"Hf": 4.59, "Lu": 3.62, "N": -3.16, "O": -2.59, "Si": 3.16}}, "notes_on_the_results": {"remarks": ["1 of the 6 melts showed Bragg peaks at first, and ended amorphous only when cooled again, faster."]}, "run_times": ["r²SCAN+rVV10 relaxation, perturbation theory with a field and Allen–Feldman sums in our DFT code (100 atoms): 1,033 s on 16 vCPUs (AMD EPYC)."]}